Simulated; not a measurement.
{"formula": "Li4InAsO6", "space_group": "C2", "property": "point defect", "of": {"defect": "In on Li's site", "site": ["Li", "2a", 0, 0.6666, 0]}, "method": {"name": "HSE06 supercell at one k-point, with the atoms held where r²SCAN left them after a search in PBEsol, and corrected for its size", "program": "VASP 6.6.1, with our DFT code for the band gap and the permittivities, and pydefect 0.10.1 for the correction"}, "notes": ["Only the nearest neighbours are listed, so longer bonds may be left out.", "The remaining notes are on the crystal's structure and ground state.", "The gap in r²SCAN is typically 20 to 30% too narrow, by our tests."], "caution": "Some of these results are doubtful; see the notes after them.", "structure": {"cell": {"a": 5.172, "b": 9.079, "c": 5.083, "beta": 109.05}, "sites": [["Li", "2a", 0, 0, 0], ["Li", "2a", 0, 0.2927, 0], ["Li", "2a", 0, 0.6666, 0], ["Li", "2b", 0, 0.819, 0.5], ["In", "2b", 0, 0.4836, 0.5], ["As", "2b", 0, 0.152, 0.5], ["O", "4c", 0.218, 0.0094, 0.729], ["O", "4c", 0.2222, 0.1524, 0.2791], ["O", "4c", 0.2166, 0.2977, 0.7289]], "relaxed_in": "r²SCAN", "starting_structure": "a calculated one from the Open Quantum Materials Database"}, "values": {"host_band_gap_eV": 4.89, "stable_charges": [2, 1, 0], "further_charges_may_be_stable": true, "transition_levels": [{"charges": "+2/+1", "above_valence_band_eV": 3.96, "below_conduction_band_eV": 0.93}, {"charges": "+1/0", "above_valence_band_eV": null, "below_conduction_band_eV": null}]}, "ground_state": {"method": "r²SCAN", "program": "our DFT code", "energy_above_hull_meV_per_atom": 89, "magnetic_order": "none"}, "notes_on_the_results": {"notes": ["Charges from +2 to 0 were calculated, in a supercell of 96 atoms whose images lie 10.2 Å apart. There, at one mean-value k-point, away from Γ, VASP relaxed 13 defect structures with PBEsol, and then, with r²SCAN, the best at each charge that the defect held. A relaxation stops, often at its first step in the second functional, once it is predicted to gain under 4 meV more in the first or 8 meV in the second, and that gain is counted. One that runs out of steps may have up to 50 meV left. The size correction (after Kumagai and Oba) uses a static permittivity of 12.1 to 18.3 by axis. Of three sites it is on the one that is lowest at a charge of +2, by 0.00 and 0.17 eV in PBEsol. Its other charges were started only there, and on another site its levels may differ. Of the four sites that Li has, only three were calculated.", "VASP then ran HSE06 on two of the defect's structures and on the perfect cell, with the atoms held. Those are the states that were stable in r²SCAN or might become so, and the hybrid hasn't tested any other charge. The valence-band top is the perfect cell's highest level, moved by r²SCAN's step from its k-point to the true top, and the gap of 4.9 eV is HSE06's by our DFT code.", "As the Fermi level rises through the gap, the defect's charge goes from +2 to +1, then 0. (+2/+1) lies 3.96 eV above the valence-band top and 0.93 eV below the conduction-band bottom. (+1/0) isn't settled: at a charge of 0, a further electron may well be held like the one before it, but this method can't show by how much. It isn't known whether the defect can turn negative.", "Counting from the valence-band top, the study from r²SCAN's energies, in the same gap, has (+2/+1) at 3.13 eV; (+1/0) not settled. That study's energy at a charge of +1 isn't plain r²SCAN's, whose self-interaction tends to spread a carrier. The trapped electron's energy is taken from its orbital, as calculated in the same structure without that carrier. Not all of that study's levels are settled.", "At a charge of +2, it has 6 O at 2.10 to 2.24 Å, where Li had 6 O at 2.04 to 2.33 Å. At a charge of +1, with one unpaired electron and 62% of the atoms' spin on one As and two O, it has 6 O at 2.05 to 2.26 Å, where Li had 6 O at 2.04 to 2.33 Å.", "With self-interaction taken out, the study in r²SCAN traps an electron 1.76 eV from the conduction-band bottom, at a charge of +1. Methods can differ by half an eV or more on such a carrier, even on one structure.", "HSE06 often makes so wide a gap too narrow, by a few tenths of an eV or, in the widest, by over 2 eV, so levels may lie further from one edge or both than is given, and one just inside the true gap may be missed."], "on_the_method": {"known_error": "This sort of defect wasn't checked systematically, but donors' levels deeper than 0.1 eV were 0.3 eV from measured ones on average, and anion vacancies' 0.5 eV."}}, "run_times": {"this_property": ["Our DFT code, r²SCAN single point (12 atoms, 100 k-points): 17 s on 4 vCPUs (Intel Xeon).", "Our DFT code, HSE06 single point with band energies (12 atoms, 48 k-points, bands at 1 k-point): 2.2 min on 16 vCPUs (Intel Xeon).", "Our DFT code, r²SCAN single point with band energies (12 atoms, 192 k-points, bands at 4 k-points): 28 s on 4 vCPUs (Intel Xeon).", "Our DFT code, r²SCAN DFPT Γ-point phonons, permittivity and Born charges with their ground state (12 atoms, 100 k-points, further k-points of its own for the field's response): 37 s on 16 vCPUs (Intel Xeon).", "pydefect, finite-size charge corrections, 16 runs: 1 to 4 s each on 4 vCPUs (AMD EPYC), summing to 33 s.", "Its runs, timed or not, include those on the perfect crystal, and the semilocal search for the defect's structures."]}}